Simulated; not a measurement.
{"formula": "CoGeON", "space_group": "P4/mmm", "property": "Bader charges", "method": {"name": "r²SCAN, with Bader's analysis of the density", "program": "our DFT code", "known_error": "In our tests on over 100 crystals, our DFT code's and VASP's mean charges of an element differed by 0.01 e in the median, and by about 0.3 e at most, in perchlorates, where our DFT code's match a calculation with all the electrons."}, "notes": ["A Bader charge is not an oxidation state: in a salt it's usually smaller, and in an alloy it also counts how the atoms share the space.", "Our own script averages the atoms' charges, and gives any maximum of the density on a bond between two like atoms of a non-metal or metalloid to those atoms.", "Electrons between the atoms, as in an electride, count as an atom's unless the density has a maximum there.", "The remaining notes are on the crystal's structure and ground state.", "r²SCAN can give a metal moments that are too large, or that the real one lacks, and can choose the wrong order."], "caution": "The crystal's structure or ground state is in some doubt; see the notes after the results.", "values": {"mean_charges_e": {"Co": 1.12, "Ge": 1.71, "O": -1.31, "N": -1.52}, "mean_basin_volumes_Å3": {"Co": 9.0, "Ge": 9.1, "O": 10.2, "N": 10.9}}, "structure": {"cell": {"a": 2.995, "c": 4.375}, "sites": [["Co", "1a", 0, 0, 0], ["Ge", "1d", 0.5, 0.5, 0.5], ["O", "1c", 0.5, 0.5, 0], ["N", "1b", 0, 0, 0.5]], "relaxed_in": "r²SCAN", "starting_structure": "a calculated one from the Open Quantum Materials Database"}, "ground_state": {"method": "r²SCAN", "program": "our DFT code", "energy_above_hull_meV_per_atom": 530, "magnetic_order": "antiferromagnetic"}, "notes_on_the_results": {"notes": ["The remaining notes are on the crystal's structure and ground state.", "In its magnetic order, a distortion strains the crystal by up to 0.3% and shifts atoms by up to 0.09 Å, which is averaged out in the structure that is given."]}, "run_times": {"this_property": ["Our DFT code, r²SCAN single point with Bader charges (16 atoms, 1,536 k-points, spin-polarised): 2.0 min on 16 vCPUs (AMD EPYC)."]}}